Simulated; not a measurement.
{"material": "A free film of non-polar orthorhombic (Pbcn) ZrO2 with (111) faces, 5 layers of cations thick, at its crystal's own lattice, with 4 × (H2O taken up) on each face of the cell", "series": ["A free film of ZrO2 with faces that come from the fluorite cube's {111}, 5 layers of cations thick, at its crystal's own lattice, with 4 × (H2O taken up) on each face of the cell. What changes is the phase and its face.", "A free film of non-polar orthorhombic (Pbcn) ZrO2 with (111) faces, 5 layers of cations thick, at its crystal's own lattice, with both faces ended alike. What changes is the ending.", "A free film of a compound in the phase non-polar orthorhombic (Pbcn) with (111) faces, 5 layers of cations thick, at its crystal's own lattice, with 4 × (H2O taken up) on each face of the cell. What changes is the compound.", "A free film of non-polar orthorhombic (Pbcn) ZrO2 with (111) faces, 5 layers of cations thick, at its crystal's own lattice, with n × (H2O taken up) on each face of the cell. What changes is the number n."], "method": "Plane-wave PAW DFT in VASP 6.6.1, with static nuclei and a 600 eV cutoff, on a neutral periodic film of Zr20O48H16 with 14 Å of vacuum and a dipole correction. It was cut from the crystal's r²SCAN+rVV10 structure (indexed on a cell of 5.029, 5.615 and 5.183 Å at 90.0°, 90.0° and 90.0°), with a face of 7.222 × 7.538 Å at 117.7°. Energies are on a 1×2 k-mesh that is shifted off Γ. Levels are on a 2×2 one with Γ, which can miss a band's edge, and so are HSE06's energies, as differences from r²SCAN+rVV10's. One-shot HSE06 is HSE06's energy and levels on r²SCAN+rVV10's orbitals, without self-consistency. There is no vibrational energy, substrate or electrode. The learned potential PET-MAD, with an electrostatic term of ours, relaxed 883 arrangements of a face on 1 cut of the crystal, with the inside held, and then 48 whole films. It also relaxed 6 starts made from the forms that like films take at another thickness or strain, in a smaller cell or in a like compound. With steps from PET-MAD, r²SCAN+rVV10 relaxed 6 structures, and this is the lowest that keeps the phase. The others ended +0.04, +0.05, +0.07, +0.09 and -1.03 eV from it. No larger cell was searched, and no other phase unless this film or a like one fell into it. Every atom was free, with no symmetry. The other functionals' values are single points on that structure and on its crystal's. By our own marks, a film keeps its phase if at most a twentieth of its middle layers' bonds break, as few are new, and as vectors they lie within 0.35 Å of the crystal's on average. A bond that moves by over 1.2 Å counts as broken.", "known_errors": ["r²SCAN+rVV10's adsorption energies of water, with no vibrations, against 10 heats measured on oxides' powders: 39% off on average (our mark is 25%), and 10 are too large in size; the changes between them are 59% off (mark 50%), and 26 of 33 go the right way. This missed our marks.", "r²SCAN+rVV10's adsorption energies of water and ammonia, with no vibrations, against 6 from thermal desorption off single faces of TiO2 and MgO: 24% off on average (our mark is 25%), and 5 are too large in size; the changes between them are 40% off (mark 50%), and 6 of 6 go the right way. This met our marks.", "r²SCAN+rVV10's surface energies with water, against 7 measured on powders: 62% off on average (our mark is 25%), and 0 are too large in size; the changes between them are 92% off (mark 50%), and 13 of 17 go the right way. This missed our marks.", "The crystals' ionisation energies in HSE06, one-shot or self-consistent, against 9 from photoemission on oxides and GaN: 7% off on average (our mark is 10%), and 3 are too large in size; the changes between them are 71% off (mark 50%), and 24 of 27 go the right way. This missed our marks.", "A search with twice the effort, from another seed, found a lower form, by over 0.02 J/m², in 3 of 34 films with an ending or moved ions that keep their phase. The largest gain was 0.09 J/m², or 8% of their mean surface energy.", "The records give the forms so found, but a film with no such start may have missed as much.", "With hydrogen on the faces, the levels depend on which of several nearly tied arrangements is lowest. In 33 of our first 94 watered films with several forms, those within 0.1 eV of each other differed by over 0.5 eV in the vacuum's step, and by up to 1.9 eV, or 30% of an ionisation energy.", "In PBEsol, Quantum ESPRESSO's energies for each area differ from VASP's by 1.1% on average, in 82 of our bare films.", "On average over the 319 of our bare ZrO2 films that had both, one-shot HSE06 differs from self-consistent HSE06 by 0.2% in the energy for each area, +0.05 eV (+0.6%) in the ionisation energy and +0.12 eV (+2.4%) in the gap."], "doubts": ["Some of these results are doubtful; see the notes after them."], "thickness_at_the_crystal's_density_nm": 1.52, "r²SCAN+rVV10_phase": "Of the 42 bonds that its middle has as cut, it has broken 0, and it has made 0 new. As vectors they lie 0.05 Å from the crystal's. The coordination there is 5.8. So it keeps its phase. It is only metastable, as another film that was found lies 1.03 eV a cell (51 meV per cation) lower in r²SCAN+rVV10, at the same lattice. Of the 42 bonds that that one's middle has as cut, it has broken 0, and it has made 6 new. As vectors they lie 0.58 Å from the crystal's. The coordination there is 6.6. So it has left its phase, as it was cut. Of the compound's crystals that we calculated, each turned and strained to fit, the nearest to its middle is monoclinic (P2₁/c), with the atoms a root-mean-square 0.07 Å off, and the next is polar orthorhombic (Pca2₁), at 0.41 Å.", "energies": {"about": "The film's energy over that of its crystal and the gases, for the area of its two faces, so it's their mean. The cell takes up 8 H2O, as free molecules at 0 K.", "surface_energy_J_per_m2": {"r²SCAN+rVV10": -0.301, "r²SCAN": -0.334, "PBEsol": -0.38, "LDA": -0.645, "one-shot HSE06": -0.241}, "the_compound's_usual_phase": "monoclinic (P2₁/c)", "the_film's_energy_over_that_phase's_crystal_and_the_gases_meV_per_cation": {"r²SCAN+rVV10": 52.0, "r²SCAN": 25.4, "PBEsol": 45.1, "LDA": 4.1, "one-shot HSE06": 36.1}, "its_own_crystal's_part_of_that_meV_per_cation": {"r²SCAN+rVV10": 142.5, "r²SCAN": 125.9, "PBEsol": 159.5, "LDA": 198.1, "one-shot HSE06": 108.6}, "coverage": "8.30 × (H2O taken up) per nm²", "energy_of_the_change_from_the_bare_film_eV": {"for": "each (H2O taken up)", "r²SCAN+rVV10": -1.38, "r²SCAN": -1.246, "PBEsol": -1.219, "LDA": -1.579, "one-shot HSE06": -1.098, "methods_agree_on_the_sign": "yes"}}, "r²SCAN+rVV10_stress": {"about": "The film's stress beyond its crystal's, as the mean of its two faces. It's positive where a face would shrink, and x is along the cell's first axis.", "surface_stress_N_per_m": {"xx": 0.43, "yy": 0.37, "xy": 0.17}}, "levels_eV": {"the_top's_vacuum_over_the_bottom's": {"r²SCAN+rVV10": 0.0, "r²SCAN": 0.0, "PBEsol": 0.0, "LDA": 0.0}, "about_the_edges": "Against the vacuum beside each face. The film's own edges are its last filled and first empty levels, wherever in the film they lie. The crystal's edges are those of the bulk, placed by the mean potential at the middle layers' cations, so they leave out surface states and confinement.", "the_film's_own_edges": {"r²SCAN+rVV10": {"top": {"ionisation_energy": 7.18, "electron_affinity": 2.17}, "bottom": {"ionisation_energy": 7.17, "electron_affinity": 2.16}, "gap": 5.01}, "one-shot HSE06": {"top": {"ionisation_energy": 7.93, "electron_affinity": 1.7}, "bottom": {"ionisation_energy": 7.93, "electron_affinity": 1.7}, "gap": 6.23}}, "the_crystal's_edges": {"r²SCAN+rVV10": {"top": {"ionisation_energy": 7.19, "electron_affinity": 2.11}, "bottom": {"ionisation_energy": 7.19, "electron_affinity": 2.11}, "gap": 5.08}, "one-shot HSE06": {"top": {"ionisation_energy": 7.94, "electron_affinity": 1.6}, "bottom": {"ionisation_energy": 7.94, "electron_affinity": 1.6}, "gap": 6.34}}, "change_in_the_crystal's_ionisation_energy_from_the_bare_film_as_the_faces'_mean": {"r²SCAN+rVV10": -0.34, "one-shot HSE06": -0.34, "methods_agree_on_the_sign": "yes"}}, "r²SCAN+rVV10_structure": {"about": "Coordinations are Hoppe's effective ones, with their weighted bond lengths. An anion's charge is Bader's, with its hydrogens'. A face's anions are those down to 1.2 Å under its outer layer of cations.", "space_group_within_0.05_A": "P-1", "its_cut_leaves_two_like_faces": true, "the_crystal": {"coordination": 5.7, "bond_A": 2.096, "bader_charge_e": 2.69, "anions": ["8 O on 3 cations at 2.11 Å, -1.35 e"]}, "layers_of_cations_from_the_top": {"coordination": [5.7, 5.7, 5.8, 5.7, 5.7], "bond_A": [2.094, 2.096, 2.097, 2.096, 2.094], "bader_charge_e": [2.69, 2.69, 2.69, 2.69, 2.69]}, "spacings_between_them_A": [3.057, 3.057, 3.056, 3.057], "their_changes_from_the_crystal's_percent": [0.7, 0.7, 0.7, 0.7], "each_face's_anions_and_any_foreign_ones_inside": {"top": ["1 O on 2 cations at 1.99 Å, -1.27 e", "5 O on 3 cations at 2.12 Å, -1.35 e", "2 OH on 1 cation at 2.08 Å, -0.68 e", "2 OH on 2 cations at 2.18 Å, -0.70 e", "1 OH2 on 0 cations, -0.01 e", "1 OH2 on 1 cation at 2.32 Å, +0.01 e"], "bottom": ["1 O on 2 cations at 1.99 Å, -1.27 e", "5 O on 3 cations at 2.12 Å, -1.35 e", "2 OH on 1 cation at 2.08 Å, -0.68 e", "2 OH on 2 cations at 2.18 Å, -0.70 e", "1 OH2 on 0 cations, -0.01 e", "1 OH2 on 1 cation at 2.32 Å, +0.01 e"]}, "cell_A": [[7.222, 0.0, 0.0], [-3.502, 6.675, 0.0], [0.0, 0.0, 32.5]], "fractional_positions": {"O": "0.6963 0.4872 0.7846; 0.2433 0.4340 0.7608; 0.1097 0.7123 0.7579; 0.7018 0.8117 0.7412; 0.4836 0.0285 0.7276; 0.0922 0.0444 0.7180; 0.9264 0.3685 0.7076; 0.4976 0.4131 0.6940; 0.3228 0.6473 0.6818; 0.8997 0.6925 0.6653; 0.7409 0.0162 0.6598; 0.3407 0.0330 0.6530; 0.1378 0.3006 0.6311; 0.7332 0.3200 0.6206; 0.5885 0.6491 0.6156; 0.1610 0.6972 0.5984; 0.9861 0.9305 0.5888; 0.5553 0.9756 0.5712; 0.3988 0.3015 0.5658; 0.0041 0.3263 0.5570; 0.7951 0.5867 0.5368; 0.3978 0.6074 0.5273; 0.2462 0.9377 0.5233; 0.8167 0.9832 0.5058; 0.6427 0.2162 0.4941; 0.2132 0.2619 0.4766; 0.0618 0.5921 0.4726; 0.6643 0.6127 0.4630; 0.4554 0.8730 0.4429; 0.0608 0.8980 0.4341; 0.9041 0.2239 0.4287; 0.4734 0.2689 0.4111; 0.2984 0.5022 0.4014; 0.8710 0.5506 0.3842; 0.7265 0.8795 0.3793; 0.3218 0.8988 0.3688; 0.1189 0.1664 0.3469; 0.7189 0.1834 0.3401; 0.5598 0.5070 0.3345; 0.1368 0.5522 0.3180; 0.9620 0.7864 0.3058; 0.5334 0.8313 0.2923; 0.3676 0.1552 0.2819; 0.9761 0.1709 0.2722; 0.7581 0.3877 0.2586; 0.3504 0.4874 0.2420; 0.2165 0.7656 0.2391; 0.7644 0.7132 0.2154", "H": "0.1699 0.8189 0.7778; 0.8427 0.5456 0.7755; 0.6330 0.3511 0.7746; 0.3847 0.4821 0.7708; 0.2009 0.5412 0.7647; 0.6945 0.7109 0.7609; 0.5556 0.9632 0.7416; 0.9613 0.9798 0.7342; 0.4985 0.2197 0.2656; 0.9041 0.2361 0.2582; 0.7656 0.4886 0.2390; 0.2590 0.6585 0.2351; 0.0751 0.7175 0.2291; 0.8280 0.8492 0.2254; 0.6181 0.6550 0.2245; 0.2907 0.3812 0.2220", "Zr": "0.1757 0.8114 0.6969; 0.1705 0.3255 0.6933; 0.6456 0.2431 0.6815; 0.6392 0.7285 0.6804; 0.8400 0.1010 0.5997; 0.8434 0.6053 0.5983; 0.3070 0.0233 0.5905; 0.3020 0.5220 0.5875; 0.4967 0.3862 0.5054; 0.4958 0.8913 0.5053; 0.9635 0.3081 0.4946; 0.9627 0.8131 0.4945; 0.1574 0.6774 0.4124; 0.1524 0.1761 0.4094; 0.6159 0.5941 0.4015; 0.6194 0.0983 0.4002; 0.8202 0.4710 0.3194; 0.8142 0.9563 0.3184; 0.2892 0.8740 0.3066; 0.2837 0.3880 0.3030"}}, "notes_on_the_results": {"doubts": ["ZrO2's free Pbcn crystal isn't quite a minimum in r²SCAN+rVV10. ", "Any faces with which it leaves its phase are passed over, so its faces needn't be those that it has at other thicknesses.", "The bare film that its change counts from is only metastable, 0.29 J/m² over one that has left the phase, in r²SCAN+rVV10.", "No barrier towards the lower film was calculated, so this one may only rest on a shoulder on the way there.", "Some of its molecules are on no cation, and can turn at little cost, so its levels and the vacuum's step are those of just one of many nearly tied arrangements."]}, "run_times": ["a crystal's r²SCAN+rVV10 relaxation in VASP, with steps from PET-MAD, 10 runs (12 to 24 atoms): 274 to 1,537 s each on 16 vCPUs (AMD EPYC, Intel Xeon).", "a search of the faces with the learned potential PET-MAD, 5 runs (60 to 84 atoms): 202 to 1,148 s each on 16 vCPUs (AMD EPYC, Intel Xeon).", "a film's r²SCAN+rVV10 relaxation in VASP, with steps from PET-MAD, 12 runs (60 to 84 atoms): 503 to 2,197 s each on 16 vCPUs (AMD EPYC, Intel Xeon).", "a film's r²SCAN+rVV10 relaxation in VASP, with steps from PET-MAD, 4 runs (84 atoms): 510 to 2,045 s each on 32 vCPUs (AMD EPYC, Intel Xeon).", "relaxations with the learned potential PET-MAD, 4 runs (60 to 84 atoms): 57 to 137 s each on 8 vCPUs (AMD EPYC, Intel Xeon).", "a film's single points in VASP, in r²SCAN+rVV10, r²SCAN, PBEsol and the LDA, with Bader's charges by critic2, 2 runs (60 to 84 atoms): 1,329 to 2,082 s each on 16 vCPUs (AMD EPYC).", "a film's one-shot HSE06 single point in VASP, after one in r²SCAN+rVV10 (84 atoms): 1,597 s on 32 vCPUs (AMD EPYC).", "a crystal's single points in VASP, in r²SCAN+rVV10, r²SCAN, PBEsol and the LDA, with Bader's charges by critic2 (12 atoms): 238 s on 8 vCPUs (AMD EPYC).", "a crystal's one-shot HSE06 single point in VASP, after one in r²SCAN+rVV10, 3 runs (12 atoms): 197 to 278 s each on 8 vCPUs (AMD EPYC).", "a crystal's single points in VASP, in r²SCAN+rVV10, r²SCAN, PBEsol and the LDA, with Bader's charges by critic2, 2 runs (12 atoms): 179 to 256 s each on 16 vCPUs (AMD EPYC).", "a film's one-shot HSE06 single point in VASP, after one in r²SCAN+rVV10 (60 atoms): 1,623 s on 16 vCPUs (AMD EPYC).", "a molecule's r²SCAN+rVV10 relaxation in VASP, and its single points in the other functionals (3 atoms): 457 s on 16 vCPUs (AMD EPYC).", "a crystal's r²SCAN+rVV10 relaxation in VASP, with steps from PET-MAD, 2 runs (12 atoms): 330 to 446 s each on 8 vCPUs (Intel Xeon)."]}